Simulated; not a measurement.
{"formula": "Hf2VCr3", "space_group": "R-3m", "property": "Bader charges", "method": {"name": "r²SCAN, with Bader's analysis of the density", "program": "our DFT code", "known_error": "In our tests on over 100 crystals, our DFT code's and VASP's mean charges of an element differed by 0.01 e in the median, and by about 0.3 e at most, in perchlorates, where our DFT code's match a calculation with all the electrons."}, "notes": ["A Bader charge is not an oxidation state: in a salt it's usually smaller, and in an alloy it also counts how the atoms share the space.", "Our own script averages the atoms' charges, and gives any maximum of the density on a bond between two like atoms of a non-metal or metalloid to those atoms.", "Electrons between the atoms, as in an electride, count as an atom's unless the density has a maximum there.", "The values leave out spin–orbit coupling.", "The remaining notes are on the crystal's structure and ground state.", "r²SCAN puts the magnetic metals Cr, Fe and Co too low in energy beside many of their compounds, so one that has been made can seem unstable, most of all where that element is among its competing phases.", "r²SCAN can give a metal moments that are too large, or that the real one lacks, and can choose the wrong order."], "caution": "The crystal's structure or ground state is in some doubt; see the notes after the results.", "values": {"mean_charges_e": {"Hf": 1.13, "V": -0.04, "Cr": -0.74}, "mean_basin_volumes_Å3": {"Hf": 15.3, "V": 14.1, "Cr": 16.2}}, "structure": {"cell": {"a": 5.082, "c": 12.503}, "sites": [["Hf", "6c", 0, 0, 0.3754], ["V", "3a", 0, 0, 0], ["Cr", "9d", 0.5, 0, 0.5]], "relaxed_in": "r²SCAN", "starting_structure": "a calculated one from the Alexandria database"}, "ground_state": {"method": "r²SCAN", "program": "our DFT code", "energy_above_hull_meV_per_atom": 55, "magnetic_order": "ferrimagnetic"}, "notes_on_the_results": {"notes": ["The remaining notes are on the crystal's structure and ground state.", "In its magnetic order, a distortion strains the crystal by up to 2.4%, which is averaged out in the structure that is given."]}, "run_times": {"this_property": ["Our DFT code, r²SCAN single point with Bader charges (6 atoms, 945 k-points, spin-polarised): 50 s on 16 vCPUs (AMD EPYC)."]}}